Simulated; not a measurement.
{"formula": "Mg3GeN", "space_group": "Pm-3m", "property": "surface energy and work function", "of": {"face": "(1 1 1)", "termination": "half a plane of N, with Mg3Ge at 1.22 Å beneath it as cut"}, "method": {"name": "r²SCAN on a slab", "program": "dft", "known_error": "In our r²SCAN tests, work functions were 0.2 eV too low on average and up to 0.7 (37 faces of 16 crystals), and five elements' mean surface energies within 21% of measurement; compounds' are untested."}, "notes": ["The surface stress is rough: in our test on one face of a metal, it went from 0.8 to 1.9 N/m with the mesh and the thickness.", "The cut leaves half of one plane on each side, and a face that ends in a whole plane can have very different values.", "The cut breaks 19.3 Mg–Ge (3.00 Å) and 9.6 Mg–N (2.12 Å) bonds per nm², for the two new faces together.", "The slab is bare and stoichiometric. A learned potential (PET-OMat) chose its cut and starting positions, from which r²SCAN relaxed it. A reconstruction may have been missed, and no other thickness was tried."], "caution": "Some of these results are doubtful; see the notes after them.", "structure": {"cell": {"a": 4.238}, "sites": [["Mg", "3c", 0, 0.5, 0.5], ["Ge", "1a", 0, 0, 0], ["N", "1b", 0.5, 0.5, 0.5]], "relaxed_in": "r²SCAN", "starting_structure": "a calculated one from the Open Quantum Materials Database", "slab": {"atoms": 50, "thickness_A": 12.2, "surface_cell": {"a": 5.99, "b": 10.38, "gamma": 90.0}}}, "values": {"surface_energy_J_per_m2": 1.09, "work_function_eV": 4.26, "tensile_surface_stress_averaged_over_directions_N_per_m": -0.5, "outer_atoms_move_out_from_slab_middle_A": {"N": -1.92}}, "ground_state": {"method": "r²SCAN", "program": "dft", "energy_above_hull_meV_per_atom": 100, "magnetic_order": "ferromagnetic", "kind_of_order_is_decided_in_this_method": false}, "notes_on_the_results": {"notes": ["Relaxing forms new Ge–N bonds of 1.86 Å.", "It moves N atoms by up to 1.9 Å, so the values are of a face that has rearranged, and may no longer end as it was cut.", "The slab loses the crystal's weak moments, of up to 0.11 μB, so its energy is counted from the crystal without them. A run can lose moments even where they would lower its energy, so a slab with moments may be lower.", "The remaining notes are on the crystal's structure and ground state.", "The magnetic order is undecided, since the lowest states are too close to rank with confidence. DFT often gives a metal weak moments that the real one lacks, so this one's may not be real."]}, "run_times": {"this_property": ["The learned potential PET-OMat, first guess at the structure, which DFT may not use (5 atoms): 14 s on 4 vCPUs (AMD EPYC).", "The learned potential PET-OMat, screening and relaxations of candidate slabs, 3 runs (at most 96 atoms): from 28 s (1 face) to 2.5 min (7 faces) on 16 vCPUs (AMD EPYC), summing to 3.8 min.", "r²SCAN relaxation in a fixed cell, 4 runs (spin-polarised, cell with vacuum): from 31 s (15 atoms, 81 k-points, 4 steps) to 6.3 min (50 atoms, 28 k-points, 6 steps) on 16 vCPUs (Intel Xeon), summing to 13 min.", "r²SCAN single point, 5 runs: from 38 s (15 atoms, 169 k-points, spin-polarised, cell with vacuum) to 2.9 min (50 atoms, 60 k-points, cell with vacuum) on 16 vCPUs (Intel Xeon), summing to 7.1 min.", "r²SCAN single point, 2 runs (5 atoms, spin-polarised): 44 s (2,704 k-points) and 1.9 min (2,860 k-points) on 4 vCPUs (Intel Xeon).", "Together these used 6.6 vCPU-hours.", "These runs were for 3 cuts of its faces together."]}}